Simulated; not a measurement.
{"about": "The threshold displacement energy is the least kinetic energy that one atom of a crystal has to be given for a defect to be left behind. It decides which ions and electrons damage the crystal in plasma etching, ion implantation and electron microscopy, and it depends strongly on the direction of the kick.", "case": "N off the threefold axes, bonded to 3 Si, in Si3N4 (β-Si₃N₄ structure), kicked in one direction (about 3° off [1 0 −1 0], 74° from pointing at a bonded neighbour)", "series": ["Displacing N off the threefold axes, bonded to 3 Si, in Si3N4 (β-Si₃N₄ structure), as the kick's direction (indexed in hexagonal axes) changes", "Displacing an atom X off the threefold axes, bonded to 3 A, in crystals A3X4 of the β-Si₃N₄ structure, with the kick's direction fixed (about 3° off [1 0 −1 0], 74° from pointing at a bonded neighbour), as the crystal changes"], "method": "Born–Oppenheimer molecular dynamics in r²SCAN, in VASP (plane waves to 400 eV, the PAW files Si_GW, N_GW_new, the Γ point alone, no spin, and Gaussian smearing of 0.1 eV), in a cell of 182 atoms at the lattice constants of r²SCAN. One atom of the relaxed crystal is given the kick, and our own velocity Verlet integrator moves the atoms on VASP's forces. Friction on the half of the atoms that lie farthest from the kick stands in for the rest of the crystal. A trajectory ends once every atom is back on a site of its own element, though not necessarily its first one, or once the damage has stopped changing. What is left is then relaxed, and counts as damage if an atom is still out of place and the cell lies over 0.5 eV above the perfect one. The kick is raised in strides of 20%, or more while no atom gets far, and the first stride that leaves damage is halved. Where an atom first went over 1.8 bonds and came back, at under two thirds of the threshold, the kicks 9.5% on either side are tried too.", "limits": "The nuclei are classical and start at rest, with no thermal or zero-point motion, which would blur the threshold. The electrons stay in their lowest state without spin, so excited states and doping play no part. The cell as a whole is neutral, though a vacancy and an interstitial in it can take opposite charges. Damage counts as lasting if it's still there at the end, however small the barrier to its healing, so much of it may not survive at room temperature. A stronger kick doesn't always leave more damage, and a narrow window of damage can be missed between the kicks that were tried, or below them.", "tests_of_the_method": "The cell's size, the friction and the rules for ending a trajectory were tested without DFT, on 180 thresholds in eight classical models of Si, diamond, SiC, GaN, CdTe, quartz and MgO, against longer runs in cells of about 4,000 atoms with no friction, and with the damage relaxed in both. Of the thresholds for any damage, 60% were the same and 86% within 20%, but 8% differed by over a factor of 1.5, and those for a vacancy and an interstitial did about as well. In the same models a search in steps of 9.5% found a lower window of damage in a tenth of the cases, a median 30% lower. The PAW files' errors at short range are from two free atoms' energy in r²SCAN, in VASP at 400 eV, less that with all electrons, in PySCF. Of 24 relaxed vacancy–interstitial pairs that were drawn at random (in Al2O3, AlN, GaAs, Ge, MgO, Si3N4, SiC, SiGe, SiO2), and run for 0.5 ps at about 250 K, 24 lasted. ", "lab_check": "In crystals of this sort these thresholds haven't been checked against measurements. In oxides, the same method's least thresholds for O came out 60% and 72% under two measured ones.", "crystal_in_r²SCAN": {"name": "Si3N4 (β-Si₃N₄ structure)", "axes_in_which_directions_are_indexed_Å": {"a": [7.602, 0.0, 0.0], "b": [-3.801, 6.584, 0.0], "c": [0.0, 0.0, 2.905]}, "volume_per_atom_Å³": 10.39, "masses_Da": {"Si": 28.08, "N": 14.01}, "shortest_distance_between_the_supercell's_images_Å": 13.2, "the_struck_atom's_bonds_Å": {"Si": [1.73, 1.74, 1.74]}, "the_struck_atom's_Bader_charge": -2.31, "mean_Bader_charges": {"Si": 3.08, "N": -2.31}}, "direction": {"name": "about 3° off [1 0 −1 0], 74° from pointing at a bonded neighbour", "unit_vector": [0.891, 0.454, 0.006], "atoms_near_its_line": [{"element": "Si", "ahead_Å": 0.45, "aside_Å": 1.68}, {"element": "Si", "ahead_Å": 0.46, "aside_Å": 1.67}, {"element": "Si", "ahead_Å": 3.26, "aside_Å": 1.48}, {"element": "Si", "ahead_Å": 3.28, "aside_Å": 1.45}, {"element": "N", "ahead_Å": 4.22, "aside_Å": 0.17}]}, "threshold_displacement_energy_in_r²SCAN": {"for_any_lasting_damage": {"eV": 19.7, "between_eV": [18.8, 20.6]}, "for_a_vacancy_and_an_interstitial": {"eV": 19.7, "between_eV": [18.8, 20.6]}, "about": "Each is the middle of the two kicks that it lies between. The second needs an empty site: one that is left over when as many sites as possible are each given an atom of their own, within 0.8 of their shortest bond, or 0.65 for an atom of another element that has a nearer site. The second is usually sought up to three times the first, or 153 eV. The first also counts switched bonds and swapped atoms, if they cost over 0.5 eV. Either counts damage among any of the crystal's elements, and not only the struck one."}, "kicks_tried_in_r²SCAN": [{"kick_eV": 11.9, "outcome": "no damage: the crystal healed", "farthest_move_of_the_struck_atom_Å": 1.55, "most_kinetic_energy_of_another_atom_eV": 0.8, "fs": 66, "steps": 39, "drift_in_energy_as_percent_of_the_kick": 1.2}, {"kick_eV": 14.3, "outcome": "no damage: the crystal healed", "farthest_move_of_the_struck_atom_Å": 1.77, "most_kinetic_energy_of_another_atom_eV": 0.9, "fs": 70, "steps": 43, "drift_in_energy_as_percent_of_the_kick": 0.8}, {"kick_eV": 17.2, "outcome": "no damage: the crystal healed", "farthest_move_of_the_struck_atom_Å": 2.35, "most_kinetic_energy_of_another_atom_eV": 1.1, "fs": 118, "steps": 67, "drift_in_energy_as_percent_of_the_kick": 0.6}, {"kick_eV": 18.8, "outcome": "no damage: the crystal healed", "farthest_move_of_the_struck_atom_Å": 2.53, "most_kinetic_energy_of_another_atom_eV": 1.1, "fs": 127, "steps": 84, "drift_in_energy_as_percent_of_the_kick": 0.6}, {"kick_eV": 20.6, "outcome": "damage (empty sites: 1 N; atoms between sites or sharing one: 1 N)", "farthest_move_of_the_struck_atom_Å": 4.46, "most_kinetic_energy_of_another_atom_eV": 1.0, "stored_energy_eV": 10.32, "fs": 238, "steps": 89, "drift_in_energy_as_percent_of_the_kick": 1.0}], "course_of_the_weakest_damaging_kick_in_r²SCAN": {"kick_eV": 20.6, "columns": ["fs", "the struck atom's distance from its site, Å", "its kinetic energy, eV", "the cell's potential energy, eV"], "rows": [[2.69, 0.45, 19.2, 1.41], [3.39, 0.56, 18.53, 2.07], [5.54, 0.89, 16.01, 4.53], [7.9, 1.22, 12.62, 7.74], [11.64, 1.66, 7.68, 12.16], [17.71, 2.21, 4.52, 14.62], [27.27, 2.72, 1.07, 17.35], [40.74, 3.21, 1.69, 16.4], [58.43, 3.8, 0.68, 16.02], [88.77, 4.43, 0.18, 14.97], [130.16, 4.09, 0.22, 14.26], [196.63, 4.15, 0.07, 13.86]], "highest_potential_energy": {"eV": 17.35, "as_percent_of_the_kick": 84, "fs": 27.3, "the_struck_atom's_distance_from_its_site_Å": 2.72}, "most_kinetic_energy_of_another_atom": {"element": "N", "eV": 1.03, "fs": 47.6}, "closest_approaches_Å": {"N–N": 1.39, "N–Si": 1.52, "Si–Si": 2.61}, "error_of_the_PAW_files_for_two_free_atoms_that_close_as_percent_of_the_kick": {"N–N": 0.2, "N–Si": 0.1}}, "what_it_leaves_in_r²SCAN": {"kick_eV": 20.6, "the_struck_atom_ends": "on another site of its own element, 4.1 Å from its start", "empty_sites": [{"element": "N", "from_the_struck_atom's_site_Å": 0.0}], "atoms_out_of_place": 1, "those_atoms": [{"atom": "another N (number 11)", "moved_Å": 1.27, "nearest_site": "N", "from_that_site_Å": 1.27, "from_the_nearest_empty_site_or_its_periodic_image_Å": 4.71, "neighbours_Å": [["N", 1.64], ["Si", 1.75], ["Si", 1.8]]}], "atoms_that_took_a_like_atom's_site": 1, "stored_energy_eV": 10.32, "stored_as_percent_of_the_kick": 50}, "energies_by_method": {"about": "Single points in VASP, without spin, on the r²SCAN structures from the kick of 20.6 eV, each less the perfect cell's energy in the same method. They show how far the methods agree on the energies behind the threshold, and aren't thresholds themselves.", "potential_energy_of_its_highest_frame": {"r²SCAN": {"eV": 17.35}, "PBEsol": {"eV": 16.19, "percent_over_r²SCAN": -6.7}, "RPBE": {"eV": 16.5, "percent_over_r²SCAN": -4.9}, "HSE06": {"eV": 17.56, "percent_over_r²SCAN": 1.2}, "with_other_settings": {"r²SCAN on four k-points": {"eV": 17.36, "percent_over_r²SCAN": 0.0}}, "the_methods_agree_on_its_sign": true}, "energy_stored_in_the_relaxed_damage": {"r²SCAN": {"eV": 10.32}, "PBEsol": {"eV": 9.47, "percent_over_r²SCAN": -8.2}, "RPBE": {"eV": 9.55, "percent_over_r²SCAN": -7.5}, "HSE06": {"eV": 10.36, "percent_over_r²SCAN": 0.4}, "with_other_settings": {"r²SCAN on four k-points": {"eV": 10.32, "percent_over_r²SCAN": 0.1}}, "the_methods_agree_on_its_sign": true}, "spin": "In r²SCAN, a start from parallel moments on the atoms around the damage finds no lower state with spin."}, "projectiles_from_r²SCAN's_threshold_for_any_damage": {"about": "The least energy with which each could hand a free atom of this element 19.7 eV, in one head-on collision. These aren't a real ion's thresholds: it loses energy on its way in and pushes on several atoms at once, but in a compound can hand on more by way of another element's atom.", "ions_eV": {"H": 78.6, "He": 28.5, "B": 20.0, "F": 20.2, "Ar": 25.6, "As": 37.1, "Xe": 56.5}, "electron_keV": 113.0}, "further_tests": ["In one r²SCAN trajectory at about 260 K, the relaxed damage from the kick of 20.6 eV was still there after 0.5 ps."], "structures": {"about": "Lengths are in Å, positions are Cartesian, and atoms are counted from 0.", "primitive_cell": {"symbols": ["Si", "Si", "Si", "Si", "Si", "Si", "N", "N", "N", "N", "N", "N", "N", "N"], "cell": [[7.6021, 0.0, 0.0], [-3.8011, 6.5836, 0.0], [0.0, 0.0, 2.9051]], "positions": [[-1.592, 5.0628, 2.1788], [5.3931, 1.5208, 0.7263], [3.5885, 3.9102, 0.7263], [0.2125, 2.6735, 2.1788], [1.3795, 5.431, 2.1788], [2.4215, 1.1527, 0.7263], [0.0, 4.3891, 2.1788], [3.8011, 2.1945, 0.7263], [2.3935, 0.2036, 2.1788], [1.4075, 6.38, 0.7263], [-2.428, 4.6126, 0.7263], [6.229, 1.9711, 2.1788], [2.7806, 4.409, 2.1788], [1.0204, 2.1746, 0.7263]]}, "struck_atom_of_the_primitive_cell": 8, "supercell_in_primitive_vectors": [[2, 1, 0], [1, -1, 1], [1, 0, -4]], "struck_atom_of_the_supercell": {"number": 8, "starts_at": [2.394, 0.204, 2.179]}, "supercell_after_the_kick_of_20.6_eV": {"symbols": ["Si", "Si", "Si", "Si", "Si", "Si", "N", "N", "N", "N", "N", "N", "N", "N", "Si", "Si", "Si", "Si", "Si", "Si", "N", "N", "N", "N", "N", "N", "N", "N", "Si", "Si", "Si", "Si", "Si", "Si", "N", "N", "N", "N", "N", "N", "N", "N", "Si", "Si", "Si", "Si", "Si", "Si", "N", "N", "N", "N", "N", "N", "N", "N", "Si", "Si", "Si", "Si", "Si", "Si", "N", "N", "N", "N", "N", "N", "N", "N", "Si", "Si", "Si", "Si", "Si", "Si", "N", "N", "N", "N", "N", "N", "N", "N", "Si", "Si", "Si", "Si", "Si", "Si", "N", "N", "N", "N", "N", "N", "N", "N", "Si", "Si", "Si", "Si", "Si", "Si", "N", "N", "N", "N", "N", "N", "N", "N", "Si", "Si", "Si", "Si", "Si", "Si", "N", "N", "N", "N", "N", "N", "N", "N", "Si", "Si", "Si", "Si", "Si", "Si", "N", "N", "N", "N", "N", "N", "N", "N", "Si", "Si", "Si", "Si", "Si", "Si", "N", "N", "N", "N", "N", "N", "N", "N", "Si", "Si", "Si", "Si", "Si", "Si", "N", "N", "N", "N", "N", "N", "N", "N", "Si", "Si", "Si", "Si", "Si", "Si", "N", "N", "N", "N", "N", "N", "N", "N"], "cell": [[11.4032, 6.5836, 0.0], [11.4032, -6.5836, 2.9051], [7.6021, 0.0, -11.6204]], "positions": [[-1.59, 5.07, 2.17], [5.56, 1.44, 0.77], [3.62, 3.88, 0.73], [0.19, 2.67, 2.17], [1.38, 5.42, 2.18], [2.48, 1.18, 0.7], [0.0, 4.38, 2.17], [3.86, 2.16, 0.73], [6.0, 2.2, 2.37], [1.42, 6.37, 0.73], [-2.43, 4.63, 0.72], [7.01, 1.06, 1.77], [2.78, 4.39, 2.17], [1.03, 2.13, 0.74], [6.01, 5.06, -6.54], [12.9, 1.53, -7.86], [11.17, 3.92, -7.98], [7.79, 2.66, -6.55], [8.97, 5.43, -6.54], [9.98, 1.13, -8.0], [7.6, 4.38, -6.55], [11.32, 2.19, -7.92], [9.97, 0.19, -6.54], [9.01, 6.37, -7.99], [5.17, 4.62, -7.99], [13.82, 1.96, -6.47], [10.37, 4.41, -6.53], [8.58, 2.12, -8.02], [6.01, 5.07, -3.63], [12.99, 1.51, -5.03], [11.19, 3.91, -5.08], [7.81, 2.68, -3.65], [8.98, 5.44, -3.63], [10.02, 1.16, -5.09], [7.6, 4.39, -3.65], [11.4, 2.19, -5.07], [9.99, 0.2, -3.64], [9.0, 6.38, -5.09], [5.17, 4.62, -5.09], [13.84, 1.97, -3.6], [10.38, 4.42, -3.63], [8.62, 2.17, -5.1], [6.01, 5.07, -0.73], [13.0, 1.51, -2.16], [11.2, 3.92, -2.18], [7.87, 2.71, -0.75], [8.99, 5.44, -0.74], [10.03, 1.16, -2.19], [7.61, 4.41, -0.77], [11.41, 2.2, -2.17], [10.01, 0.21, -0.74], [9.01, 6.39, -2.19], [5.17, 4.62, -2.18], [13.86, 1.95, -0.72], [10.42, 4.46, -0.74], [8.64, 2.2, -2.22], [6.03, 5.02, 2.18], [13.04, 1.51, 0.74], [11.17, 3.91, 0.72], [7.85, 2.55, 2.12], [8.96, 5.4, 2.17], [10.08, 1.19, 0.7], [7.61, 4.33, 2.15], [11.47, 2.21, 0.73], [10.02, 0.23, 2.16], [9.0, 6.38, 0.72], [5.18, 4.62, 0.72], [13.86, 1.98, 2.19], [10.4, 4.43, 2.18], [8.84, 2.38, 0.63], [13.6, 5.06, -6.54], [20.61, 1.52, -7.98], [18.77, 3.91, -7.99], [15.41, 2.67, -6.55], [16.57, 5.43, -6.54], [17.63, 1.16, -7.99], [15.19, 4.39, -6.54], [19.02, 2.2, -7.99], [17.61, 0.21, -6.54], [16.6, 6.37, -8.0], [12.76, 4.61, -7.99], [21.43, 1.97, -6.53], [17.99, 4.42, -6.53], [16.25, 2.2, -7.97], [13.62, 5.06, -3.63], [20.59, 1.52, -5.08], [18.79, 3.91, -5.08], [15.42, 2.67, -3.63], [16.58, 5.43, -3.63], [17.62, 1.16, -5.09], [15.21, 4.39, -3.63], [19.0, 2.19, -5.08], [17.6, 0.2, -3.63], [16.61, 6.37, -5.09], [12.77, 4.62, -5.08], [21.43, 1.97, -3.63], [17.99, 4.41, -3.63], [16.22, 2.18, -5.08], [13.61, 5.07, -0.73], [20.6, 1.52, -2.18], [18.79, 3.92, -2.17], [15.43, 2.67, -0.73], [16.55, 5.43, -0.73], [17.63, 1.16, -2.18], [15.19, 4.37, -0.74], [19.01, 2.2, -2.18], [17.59, 0.21, -0.72], [16.6, 6.38, -2.18], [12.78, 4.61, -2.18], [21.44, 1.98, -0.73], [17.98, 4.43, -0.72], [16.24, 2.18, -2.18], [13.62, 5.0, 2.19], [20.6, 1.53, 0.72], [18.79, 3.93, 0.73], [15.44, 2.68, 2.19], [16.61, 5.47, 2.18], [17.63, 1.16, 0.73], [15.22, 4.42, 2.21], [19.01, 2.21, 0.73], [17.59, 0.21, 2.18], [16.42, 6.36, 0.71], [12.77, 4.66, 0.74], [21.44, 1.96, 2.18], [17.98, 4.41, 2.18], [16.23, 2.19, 0.73], [21.22, 5.06, -6.52], [28.19, 1.51, -7.99], [26.4, 3.92, -7.99], [23.02, 2.67, -6.53], [24.18, 5.43, -6.52], [25.23, 1.14, -7.98], [22.8, 4.38, -6.52], [26.6, 2.2, -7.99], [25.21, 0.18, -6.53], [24.15, 6.4, -7.96], [20.37, 4.64, -7.99], [29.02, 1.97, -6.55], [25.58, 4.42, -6.54], [23.84, 2.18, -7.98], [21.21, 5.06, -3.62], [28.19, 1.51, -5.09], [26.39, 3.91, -5.09], [23.02, 2.67, -3.63], [24.18, 5.42, -3.62], [25.23, 1.14, -5.09], [22.8, 4.38, -3.62], [26.6, 2.19, -5.09], [25.19, 0.2, -3.63], [24.2, 6.37, -5.06], [20.38, 4.61, -5.08], [29.02, 1.96, -3.64], [25.59, 4.4, -3.63], [23.83, 2.17, -5.08], [21.22, 5.08, -0.72], [28.19, 1.51, -2.18], [26.4, 3.91, -2.18], [23.02, 2.68, -0.72], [24.19, 5.42, -0.72], [25.23, 1.15, -2.18], [22.81, 4.39, -0.72], [26.61, 2.19, -2.18], [25.2, 0.2, -0.73], [24.22, 6.37, -2.17], [20.38, 4.62, -2.17], [29.04, 1.96, -0.73], [25.59, 4.4, -0.72], [23.82, 2.17, -2.18], [21.22, 5.09, 2.17], [28.22, 1.52, 0.74], [26.4, 3.91, 0.73], [23.02, 2.66, 2.18], [24.2, 5.41, 2.19], [25.24, 1.16, 0.72], [22.81, 4.38, 2.19], [26.62, 2.19, 0.73], [25.19, 0.2, 2.18], [24.24, 6.37, 0.74], [20.38, 4.62, 0.73], [29.08, 1.98, 2.17], [25.59, 4.38, 2.19], [23.83, 2.17, 0.73]]}}, "run_times": ["r²SCAN relaxation of the crystal's own cell in VASP (14 atoms): 129 s on 16 vCPUs (Intel Xeon).", "r²SCAN relaxation in VASP (182 atoms): 429 s on 32 vCPUs (AMD EPYC).", "a leg of a r²SCAN trajectory in VASP, 8 runs (182 atoms): 493 to 3,692 s each on 32 vCPUs (AMD EPYC, Intel Xeon).", "r²SCAN relaxation after a trajectory, in VASP (182 atoms): 535 s on 32 vCPUs (Intel Xeon).", "single points in VASP (r²SCAN, PBEsol, RPBE), 3 runs (182 atoms): 218 to 2,126 s each on 32 vCPUs (AMD EPYC, Intel Xeon).", "single point in VASP (r²SCAN), 4 runs (182 atoms): 303 to 482 s each on 32 vCPUs (AMD EPYC, Intel Xeon).", "single points in VASP (r²SCAN, HSE06), 3 runs (182 atoms): 1,034 to 1,336 s each on 32 vCPUs (AMD EPYC).", "r²SCAN single point in VASP, with Bader's charges by critic2 (182 atoms): 214 s on 32 vCPUs (AMD EPYC)."]}